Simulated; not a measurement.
{"formula": "Mg3Hf2TiN6", "space_group": "C2/m", "property": "band gap", "method": {"name": "HSE06, without phonons or spin–orbit coupling, but for the values that name the coupling", "program": "dft", "known_error": "In our tests on 150 semiconductors to which it gave 1 to 4 eV, HSE06 missed the measured gap by 0.3 eV on average, and was up to about 1 eV too narrow in ionic ones."}, "notes": ["The change that spin–orbit coupling makes to the gap is from HSE06 made self-consistent with it.", "Coordinates of k are in the reciprocal axes of the conventional cell."], "structure": {"cell": {"a": 13.595, "b": 3.129, "c": 6.229, "beta": 102.96}, "sites": [["Mg", "2a", 0, 0, 0], ["Mg", "4i", 0.3371, 0, 0.6676], ["Hf", "4i", 0.3352, 0, 0.172], ["Ti", "2c", 0, 0, 0.5], ["N", "4i", 0.1592, 0, 0.5844], ["N", "4i", 0.1681, 0, 0.0772], ["N", "4i", 0.498, 0, 0.2674]], "relaxed_in": "r²SCAN", "starting_structure": "a calculated one from the Alexandria database"}, "values": {"band_gap_eV": 1.75, "gap_type": "indirect", "valence_top_at": "Γ", "conduction_bottom_at": "zone-boundary point k = (1, 0, 0)", "least_direct_gap_eV": 1.97, "least_direct_gap_at": "Γ", "band_gap_with_spin_orbit_eV": 1.73, "least_direct_gap_with_spin_orbit_eV": 1.94}, "ground_state": {"method": "r²SCAN", "program": "dft", "energy_above_hull_meV_per_atom": 25, "band_gap_eV": 1.09, "band_gap_with_spin_orbit_eV": 1.07, "magnetic_order": "none"}, "run_times": {"this_property": ["HSE06 single point with band energies (12 atoms, 135 k-points, bands at 5 k-points): 32 s on 16 vCPUs (AMD EPYC).", "HSE06 single point (12 atoms, 36 k-points): 6 s on 16 vCPUs (AMD EPYC).", "HSE06+SOC single point (12 atoms, 36 k-points): 70 s on 16 vCPUs (Intel Xeon).", "Together these used 29 vCPU-minutes."]}}